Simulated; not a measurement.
{"formula": "Ba2UPuO6", "space_group": "I4/m", "property": "effective masses", "method": {"name": "r²SCAN+U without spin–orbit coupling or phonons, as the bare bands' conductivity masses, averaged over each edge's carriers at 300 K", "program": "The DFT code and BoltzTraP2 26.3.1"}, "notes": ["A carrier's mass is the harmonic mean over directions.", "The distance to the next band is the least at one k-point, among the states within 0.1 eV of the edge.", "The masses are averaged over magnetic domains.", "A density-of-states mass is that of one band with both spins which would hold as many carriers.", "The moments are held in their order, which a real crystal may have lost at 300 K. Another order, even of nearly the same energy, can halve or double a heavy mass.", "Values are capped at 50 mₑ. A heavier mass is only rough, and the interpolation's noise can make it far too light.", "These masses can depend strongly on the U, and with the same U two codes differed by a quarter in one of our tests. Real carriers in such a crystal may hop as small polarons, which are left out.", "In reality an actinide's 5f bands are much changed by spin–orbit coupling and by correlation, which are left out, so the figures for any edge that is made of them are only a rough guide.", "Coordinates of k are in the reciprocal axes of the conventional cell.", "The remaining notes are on the crystal's structure and ground state.", "A partly filled 5f shell has several states in r²SCAN, and a calculation can end in one that is up to 0.1 eV per atom above the lowest, with another gap and another ranking of the magnetic orders.", "The ground state's moments on uranium and plutonium are the spins alone, without the orbital moments that spin–orbit coupling brings. The real moments on uranium and plutonium, and their order, may be quite different, or they may vanish.", "r²SCAN puts the filled 5f levels of plutonium too high and the empty ones too low, so the real gap may be much wider than r²SCAN's, as it was by 1.5 to 2 eV in our tests of three dioxides.", "The ground state's two gaps alone don't show whether spin–orbit coupling has inverted the bands.", "With spin–orbit coupling a gap in r²SCAN+U is usually too narrow, unless the bands are inverted, so it needn't be nearer the real one than the gap without.", "r²SCAN+U can choose the wrong magnetic order, or give one to a crystal that really has none."], "caution": "Some of these results are doubtful; see the notes after them.", "structure": {"cell": {"a": 6.189, "c": 8.942}, "sites": [["Ba", "4d", 0, 0.5, 0.25], ["U", "2a", 0, 0, 0], ["Pu", "2b", 0, 0, 0.5], ["O", "4e", 0, 0, 0.2422], ["O", "8h", 0.1795, 0.3002, 0]], "relaxed_in": "r²SCAN+U (U = 1 eV on uranium)", "starting_structure": "a calculated one from the Alexandria database"}, "values": {"electron_mass_mₑ": 1.9, "electron_masses_by_direction_mₑ": {"in the ab plane": 1.8, "along c": 2.2}, "electron_density_of_states_mass_mₑ": 1.4, "effective_density_of_conduction_states_at_300_K_per_cm3": 4.3e+19, "conduction_bottom_at": "Γ", "distance_to_the_next_conduction_band_of_its_spin_eV": 0.0, "distance_to_the_conduction_bottom_of_the_other_spin_eV": 0.66, "hole_mass_mₑ": "over 50", "hole_masses_by_direction_mₑ": {"in the ab plane": "over 50", "along c": "over 50"}, "hole_density_of_states_mass_mₑ": 32, "effective_density_of_valence_states_at_300_K_per_cm3": 4.5e+21, "valence_top_at": "Γ", "distance_to_the_next_valence_band_of_its_spin_eV": 0.06, "distance_to_the_valence_top_of_the_other_spin_eV": 2.86}, "ground_state": {"method": "r²SCAN+U", "program": "dft", "energy_above_hull_meV_per_atom": 0, "magnetic_order": "ferromagnetic", "kind_of_order_is_decided_in_this_method": false}, "notes_on_the_results": {"notes": ["Spin–orbit coupling, which is left out, takes much of r²SCAN+U's gap, so the real masses may be far from these, and even several times lighter.", "Holes, whose edge lies at Γ: 990 mₑ in the ab plane and 420 along c, with a harmonic mean of 680. Their density-of-states mass, that of one band with both spins which would hold as many carriers as all their valleys do, is 31.9 mₑ. At the edge's own wavevector, the next band of its spin lies 0.18 eV lower. Among the states within 0.1 eV of the edge, that vertical distance falls to about 0.06 eV. The other spin's edge lies about 2.86 eV lower.", "HSE06 puts the conduction bottom at zone-boundary point k = (0.5, 0, 0.5), so the electrons' masses may differ from these.", "HSE06 puts the valence top at zone-boundary point k = (0.5, 0.5, 0), so the holes' masses may differ from these.", "The gap of these bands, 0.74 eV, is well under HSE06's, 2.35, so their edges may be other states than the real ones, or have other shapes.", "The remaining notes are on the crystal's structure and ground state.", "One compound that might be among its lowest competing phases, Ba₁₇U₁₁O₄₂ (from the Materials Project, space group P-1, with 70 atoms in its primitive cell), went uncalculated, so the energy above the hull may be too low.", "Learned potentials relaxed some other structures of this formula and put them higher, and DFT didn't calculate them, so one may still be lower.", "A distortion to a lower symmetry strains the crystal by up to 0.2% and shifts atoms by up to 0.01 Å, which is averaged out in the structure that is given."], "on_the_method": {"known_error": "We have no test on magnets or on bands as narrow as its holes', whose masses depend strongly on the functional and the U, and whose real carriers often hop as small polarons."}}, "run_times": {"this_property": ["r²SCAN+U single point with band energies, 5 runs (10 atoms, 6×6×6 k-mesh, spin-polarised): from 41 s (bands at 286 k-points) to 92 s (bands at 320 k-points) on 16 vCPUs, summing to 4.8 min.", "BoltzTraP2, band interpolation and Boltzmann transport (10 atoms, 7 bands, 617 irreducible k-points): 8 s on 4 vCPUs (AMD EPYC).", "Together these used 77 vCPU-minutes."]}}